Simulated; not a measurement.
{"formula": "TlPtF6", "space_group": "R-3", "property": "band gap", "method": {"name": "HSE06, without phonons or spin–orbit coupling, but for the values that name the coupling", "program": "dft", "known_error": "We have no test on such crystals, and in our tests on nine compounds of Pd, Pt or Ir without moments, none an oxide, fluoride or chloride, HSE06 missed the measured gap by 0.3 eV on average, either way."}, "notes": ["The change that spin–orbit coupling makes to the gap is from HSE06 made self-consistent with it.", "In our tests on five halides of Tl or Pb, HSE06's gap with the coupling was 0.4 to 1.0 eV narrower than the measured one.", "Coordinates of k are in the reciprocal axes of the conventional cell."], "values": {"band_gap_eV": 2.28, "gap_type": "indirect", "valence_top_at": "zone-boundary point k = (0, 0.5, 1)", "conduction_bottom_at": "zone-boundary point k = (0, 0, 1.5)", "least_direct_gap_eV": 2.4, "least_direct_gap_at": "zone-boundary point k = (0.5, 0, 0.5)", "band_gap_with_spin_orbit_eV": 2.23, "least_direct_gap_with_spin_orbit_eV": 2.39}, "structure": {"cell": {"a": 5.223, "c": 32.563}, "sites": [["Tl", "3a", 0, 0, 0], ["Tl", "3b", 0, 0, 0.5], ["Pt", "6c", 0, 0, 0.2388], ["F", "18f", 0.0157, 0.3606, 0.4635], ["F", "18f", 0.0076, 0.3002, 0.2726]], "relaxed_in": "r²SCAN", "starting_structure": "a guess, made by putting other elements into another crystal's structure, and relaxing or resizing it with learned potentials"}, "ground_state": {"method": "r²SCAN", "program": "dft", "energy_above_hull_meV_per_atom": 9, "band_gap_eV": 1.36, "band_gap_with_spin_orbit_eV": 1.27, "magnetic_order": "none"}, "run_times": {"this_property": ["HSE06 single point with band energies, 2 runs (16 atoms): 9 s (16 k-points, bands at 2 k-points) and 29 s (50 k-points, bands at 3 k-points) on 16 vCPUs (AMD EPYC).", "HSE06+SOC single point with band energies (16 atoms, 16 k-points, bands at 2 k-points): 64 s on 16 vCPUs (AMD EPYC).", "Together these used 27 vCPU-minutes."]}}